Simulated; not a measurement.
{"formula": "K3NaMnCl6", "space_group": "R-3c", "property": "relaxed structure and formation energy", "method": {"name": "r²SCAN+U+rVV10 (U = 1.7 eV on Mn)", "program": "dft", "known_error": "On oxides and halides with a U in our tests, it missed measured formation enthalpies by 0.03 eV per atom and volumes by 2% on average. Its competing phases and elements may have used any of our builds. Put on one zero, their energies agreed within 0.13 meV per atom in nine of ten, but about one magnetic run in fifty ended in another state."}, "notes": ["A learned potential took the relaxation's first steps, and DFT finished it. No distortion of lower symmetry was looked for, except any that an order of spins or orbitals brings, so the crystal may be unstable against one.", "The hull is built from a list of measured and predicted phases of these elements, in the same method. Most of those were relaxed by a learned potential and then loosely by DFT, which in a few left the potential's cell as it was.", "The energies of the metals with a U, and of O₂, F₂ and Cl₂, each have a shift that is fitted to measured formation enthalpies.", "The formation energy is relative to bcc K, bcc Na, Mn's fitted energy and Cl₂'s fitted energy.", "Our list of phases has no other structure of this formula, so none was compared.", "In our tests on five chlorides and bromides, the gap in r²SCAN with a U was up to 1.5 eV too narrow.", "r²SCAN+U+rVV10 can choose the wrong magnetic order, or give one to a crystal that really has none."], "caution": "Some of these results are doubtful; see the notes after them.", "structure": {"cell": {"a": 11.932, "c": 13.778}, "sites": [["K", "18e", 0.3793, 0, 0.25], ["Na", "6a", 0, 0, 0.25], ["Mn", "6b", 0, 0, 0], ["Cl", "36f", 0.0282, 0.1834, 0.3898]], "relaxed_in": "r²SCAN+U+rVV10 (U = 1.7 eV on Mn)", "before_relaxation": {"source": "a measured one from the Crystallography Open Database", "space_group": "R-3c", "cell": {"a": 12.097, "c": 13.955}, "sites": [["K", "18e", 0.3761, 0, 0.25], ["Na", "6a", 0, 0, 0.25], ["Mn", "6b", 0, 0, 0], ["Cl", "36f", 0.0271, 0.1815, 0.3911]]}}, "values": {"formation_energy_eV_per_atom": -2.076, "energy_above_hull_meV_per_atom": 0, "band_gap_eV": 4.76, "gap_is_direct": true, "least_direct_gap_eV": 4.76, "density_g_per_cm3": 2.39, "volume_Å3_per_atom": 25.74, "magnetic_order": "antiferromagnetic", "kind_of_order_is_decided_in_this_method": false, "net_moment_μB_per_formula_unit": 0.0, "dimensions_of_bonding": 3, "is_polar": false, "nearest_neighbours_Å": {"Mn–Cl": 2.54, "Na–Cl": 2.81, "K–Cl": 3.16}, "neighbours": {"K": "8 Cl at 3.16 to 3.29 Å", "Na": "6 Cl at 2.81 Å [distorted NaCl₆ trigonal prism]", "Mn": "6 Cl at 2.54 Å [MnCl₆ octahedron]", "Cl": "1 Mn at 2.54 Å, 1 Na at 2.81 Å and 4 K at 3.16 to 3.29 Å"}, "shortest_distances_of_other_pairs_Å": {"Na–Mn": 3.44, "K–Mn": 3.91}, "lowest_mixture_of_other_formulas": [{"formula": "K4MnCl6", "space_group": "R-3c", "share_of_atoms": 0.667, "formation_energy_eV_per_atom": -2.097, "structure_is_by_analogy": true}, {"formula": "NaCl", "space_group": "Fm-3m", "share_of_atoms": 0.182, "formation_energy_eV_per_atom": -2.091, "structure_is_from": "the Materials Project"}, {"formula": "KMnCl3", "space_group": "Pnma", "share_of_atoms": 0.151, "formation_energy_eV_per_atom": -1.919, "structure_is_from": "the Materials Project"}], "energy_above_that_mixture_meV_per_atom": -7}, "measured": ["Measured at an unlisted temperature: a = 12.097 Å and c = 13.955 Å (Kampf et al., American Mineralogist, 2012; COD 9014382). The relaxed volume is 3.9% smaller. In the measured cell, the relaxed fractional coordinates put every atom within 0.04 Å of its measured place.", "Measured: volume 26.80 Å³/atom (diffraction)."], "notes_on_the_results": {"notes": ["The lowest orders that were compared lie within 1 meV per magnetic atom of each other, so in this method the crystal would order only below about 10 K, if at all, unless other pairs of spins couple more strongly.", "Through its 6 Cl, Na shares faces with 2 Mn. Through its 6 Cl, Mn shares faces with 2 Na. That count leaves out K.", "The relaxed crystal is itself among the listed phases, one from the Materials Project, and the Materials Project or the COD lists a sample in its space group.", "The magnetic order is undecided, since the lowest states are too close to rank with confidence.", "The gap depends on the order: in r²SCAN+U+rVV10 and on the same k-points, another state, with a net moment of 5.0 μB per formula unit, has a gap that is 0.17 eV narrower.", "Occupations of the d shells' natural orbitals, out of 1 for each spin, with U = 1.7 eV on Mn: Mn, majority 1.00 × 5 and minority 0.10 × 2, 0.03 × 3.", "The band gap is direct, at the zone-boundary point k = (0, 1, 0.5). The conduction bands are as low at the zone-boundary point k = (0.5, 0, 0.5), to within 0.01 eV. Here k is in the reciprocal axes of the conventional cell."]}, "run_times": {"relaxation_and_ground_state": ["r²SCAN+U+rVV10 single point, 8 runs (spin-polarised): from 7 s (22 atoms, 3×3×3 k-mesh, light settings) to 23 s (22 atoms, 108 k-points) on 16 vCPUs (AMD EPYC), summing to 96 s.", "r²SCAN+U+rVV10 single point (22 atoms, 16 k-points, spin-polarised, light settings): 17 s on 4 vCPUs (AMD EPYC).", "r²SCAN+U+rVV10 relaxation (22 atoms, 3×3×3 k-mesh, spin-polarised, 5 steps): 19 s on 16 vCPUs (Intel Xeon).", "r²SCAN+U+rVV10 single point with band energies, 2 runs (22 atoms, 108 k-points, spin-polarised): 38 s (bands at 47 k-points) and 46 s (bands at 35 k-points) on 16 vCPUs (AMD EPYC).", "Together these used 54 vCPU-minutes."]}}